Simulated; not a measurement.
{"formula": "Pd3Bi2S2", "space_group": "I2_13", "property": "electric field gradients and quadrupole couplings", "method": {"name": "r²SCAN", "program": "dft", "known_error": "In our tests on 74 crystals, 83 quadrupole couplings of various elements lay typically 10% from the measured ones, and within 25% four times in five, though small ones can be far off."}, "notes": ["The gradients are for atoms at rest. Vzz is the tensor's principal value of largest size. A coupling is the size of eQVzz/h, for the isotope's tabulated quadrupole moment Q (Stone, IAEA, INDC(NDS)-0833, 2021, and for Bi arXiv:2503.19488). The gradients are calculated with harder PAW data than usual, which can change the gradients at elements other than Bi by about a tenth.", "Spin–orbit coupling is left out, which can move the gradients at and beside Bi. In our tests it moved some heavy elements' by next to nothing, and Bi's in Bi₂Se₃ by over half."], "caution": "Some of these results are doubtful; see the notes after them.", "structure": {"cell": {"a": 8.389}, "sites": [["Pd", "12b", 0.2814, 0, 0.25], ["Bi", "8a", 0.005, 0.005, 0.005], ["S", "8a", 0.2774, 0.2774, 0.2774]], "relaxed_in": "r²SCAN", "starting_structure": "a calculated one from the Materials Project"}, "values": {"sites": {"Pd": {"Vzz_1e21_V_per_m2": null}, "Bi": {"Vzz_1e21_V_per_m2": 35.0, "asymmetry": 0.0, "Vzz_axis": "along ⟨111⟩", "isotope": "209Bi", "quadrupole_coupling_size_MHz": 357, "highest_NQR_line_MHz": 59.5}, "S": {"Vzz_1e21_V_per_m2": -0.55, "asymmetry": 0.0, "isotope": "33S", "quadrupole_coupling_size_MHz": 0.927, "highest_NQR_line_MHz": 0.464}}}, "ground_state": {"method": "r²SCAN", "program": "dft", "energy_above_hull_meV_per_atom": 0, "magnetic_order": "none"}, "notes_on_the_results": {"notes": ["In 10²¹ V/m², Vzz comes out as −7.97 (asymmetry 0.11) at Pd. That isn't given as a value, since it's what is left of large parts that cancel, on which our codes have disagreed.", "Among the atoms of Bi, Vzz lies along 4 different directions.", "By Löwdin's projections, Bi's p orbital along the axis of Vzz holds 0.90 electrons, and the two across it 0.99 each on average. These counts move charge from anions to cations, so they compare only between sites with like neighbours, and to about 0.03 electron. In our tests an imbalance of under 0.2 electron followed the gradient poorly.", "At S, a coarser mesh of k-points may change the gradient by up to a quarter, or by 0.04 × 10²¹ V/m² where it is small."]}, "run_times": {"this_property": ["r²SCAN single point with electric field gradients (14 atoms, 9×9×9 k-mesh, 800 eV cutoff): 29 s on 16 vCPUs (AMD EPYC).", "r²SCAN single point with electric field gradients (14 atoms, 7×7×7 k-mesh, 800 eV cutoff): 51 s on 4 vCPUs (AMD EPYC).", "r²SCAN single point (14 atoms, 7×7×7 k-mesh): 28 s on 4 vCPUs (AMD EPYC).", "Together these used 13 vCPU-minutes."]}}